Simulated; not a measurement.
{"formula": "SrMg2", "space_group": "Fd-3m", "property": "relaxed structure and formation energy", "method": {"name": "r²SCAN", "program": "dft", "known_error": "On alloys and other crystals with few anions or none in our tests, it missed measured formation enthalpies by 0.05 eV per atom and volumes by 1.5% on average. Its competing phases and elements may have used any of our builds. Put on one zero, their energies agreed within 0.13 meV per atom in nine of ten, but about one magnetic run in fifty ended in another state."}, "notes": ["A learned potential took the relaxation's first steps, and DFT finished it. No distortion of lower symmetry was looked for, except any that an order of spins or orbitals brings, so the crystal may be unstable against one.", "The hull is built from a list of measured and predicted phases of these elements, in the same method. Most of those were relaxed by a learned potential and then loosely by DFT, which in a few left the potential's cell as it was.", "The states at the Fermi level are averaged over about 0.1 eV.", "The formation energy is relative to fcc Sr (ferromagnetic in r²SCAN, unlike the real metal; the moments lower that metal by about 8 meV per Sr atom) and hcp Mg.", "The relaxed crystal is itself among the listed phases, one from the Materials Project."], "values": {"formation_energy_eV_per_atom": -0.107, "energy_above_hull_meV_per_atom": 0, "cohesive_energy_eV_per_atom": 1.85, "band_gap_eV": 0.0, "states_at_fermi_level_per_eV_per_atom": 0.79, "unenhanced_sommerfeld_coefficient_mJ_per_K2_per_mol_of_atoms": 1.86, "density_g_per_cm3": 2.4, "volume_Å3_per_atom": 31.47, "magnetic_order": "none", "dimensions_of_bonding": 3, "is_polar": false, "nearest_neighbours_Å": {"Mg–Mg": 3.22, "Sr–Mg": 3.78}, "neighbours": {"Sr": "12 Mg at 3.78 Å and 4 Sr at 3.94 Å", "Mg": "6 Mg at 3.22 Å and 6 Sr at 3.78 Å [icosahedron]"}, "lowest_mixture_of_other_formulas": [{"formula": "SrMg3", "space_group": "R-3m", "share_of_atoms": 0.889, "formation_energy_eV_per_atom": -0.08, "structure_is_from": "Alexandria"}, {"formula": "Sr", "share_of_atoms": 0.111}], "energy_above_that_mixture_meV_per_atom": -35}, "measured": ["Measured on SrMg2 (MgZn2 type (C14), P63/mmc): formation enthalpy -21.3 kJ/mol (298 K).", "Measured on SrMg2 (Laves phase, P63/mmc): formation enthalpy -21.3 kJ/mol.", "Measured on SrMg2 (P63/mmc): formation enthalpy -21.4 kJ/mol.", "Measured on SrMg2 (P63/mmc): volume 31.40 Å³/atom (diffraction)."], "structure": {"origin_choice": 2, "cell": {"a": 9.107}, "sites": [["Sr", "8a", 0.125, 0.125, 0.125], ["Mg", "16d", 0.5, 0.5, 0.5]], "relaxed_in": "r²SCAN", "before_relaxation": {"source": "a calculated one from the Open Quantum Materials Database", "space_group": "Fd-3m", "origin_choice": 2, "cell": {"a": 9.087}, "sites": [["Sr", "8a", 0.125, 0.125, 0.125], ["Mg", "16d", 0.5, 0.5, 0.5]]}}, "notes_on_the_results": {"notes": ["Another structure of this formula, one from the Materials Project in space group P6_3/mmc, lies 4 meV per atom below the crystal, which counts as a tie, and has nearly the same volume.", "No lower state came from starting with parallel or opposed spins. The first, coarse run had moments, which died in the relaxation."]}, "run_times": {"relaxation_and_ground_state": ["The learned potential PET-MAD, first guess at the structure, which DFT may not use (6 atoms): 13 s on 4 vCPUs (AMD EPYC).", "r²SCAN single point, 8 runs: from 5 s (6 atoms, 6×6×6 k-mesh, light settings) to 13 s (12 atoms, 108 k-points, spin-polarised, light settings) on 4 vCPUs (AMD EPYC), summing to 63 s.", "r²SCAN single point (12 atoms, 108 k-points, spin-polarised, light settings): 9 s on 16 vCPUs (AMD EPYC).", "r²SCAN relaxation, 2 runs (6 atoms, 6×6×6 k-mesh, spin-polarised, 4 steps): 11 to 12 s each on 4 vCPUs.", "r²SCAN single point with band energies (6 atoms, 6×6×6 k-mesh, bands at 51 k-points): 8 s on 4 vCPUs (AMD EPYC).", "Together these used 9.5 vCPU-minutes."]}}